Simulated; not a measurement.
{"formula": "RhIrSe6", "space_group": "P-1", "property": "Mössbauer parameters", "of": {"nucleus": "193Ir"}, "method": {"name": "r²SCAN", "program": "dft", "known_error": "These runs use's own PAW data, which differ from the ground state's."}, "notes": ["Spin–orbit coupling is left out, which can move the gradients at and beside Ir. In our tests it moved some heavy elements' by next to nothing, and Bi's in Bi₂Se₃ by over half."], "caution": "The crystal's structure or ground state is in some doubt; see the notes after the results.", "values": {"sites": {"Ir": {"isomer_shift_mm_per_s": -0.75, "quadrupole_splitting_mm_per_s": 1.28, "Vzz_1e21_V_per_m2": 7.67, "asymmetry": 0.73, "Vzz_axis": "at 87° to its shortest bond (to Se)"}}}, "structure": {"cell": {"a": 5.959, "b": 6.031, "c": 6.073, "alpha": 118.5, "beta": 114.47, "gamma": 93.54}, "sites": [["Rh", "1a", 0, 0, 0], ["Ir", "1e", 0.5, 0.5, 0], ["Se", "2i", 0.1849, 0.6953, 0.1337], ["Se", "2i", 0.2975, 0.4221, 0.5028], ["Se", "2i", 0.3089, 0.0374, 0.8403]], "relaxed_in": "r²SCAN", "starting_structure": "a calculated one from the Alexandria database"}, "ground_state": {"method": "r²SCAN", "program": "dft", "energy_above_hull_meV_per_atom": 67, "magnetic_order": "none"}, "notes_on_the_results": {"notes": ["The parameters are for atoms at rest. Velocities are for the γ ray of 73 keV. The splitting has the sign of eQVzz, for the ground level's tabulated quadrupole moment Q of +751 mb (Stone, IAEA, INDC(NDS)-0833, 2021).", "By Löwdin's projections in the DFT code, Ir's d orbitals hold 7.91 electrons, and dxy + dx²−y² − (dxz + dyz)/2 − dz² is −0.01, with z along the axis of Vzz. These counts move charge from anions to cations, so they compare only between sites with like neighbours, and to about 0.03 electron. A positive imbalance makes Vzz more positive, but uneven p orbitals, which aren't counted, often outweigh it.", "The isomer shift is against Ir metal, from the density at the nucleus by a straight line that is fitted to the measured shifts of 7 sites. So few sites make the known error itself unsure, and five of them are complex ions, which we calculated in salts of our own choice.", "The remaining notes are on the crystal's structure and ground state.", "The ground state's bands, in r²SCAN, touch or overlap only slightly, and that functional can close a real gap."]}, "run_times": {"this_property": ["r²SCAN single point with electric field gradients (8 atoms, 2,548 k-points): 2.3 min on 16 vCPUs (Intel Xeon).", "r²SCAN single point with electric field gradients on a coarser k-mesh as a check (8 atoms, 1,210 k-points): 1.9 min on 16 vCPUs (Intel Xeon).", "r²SCAN single point (8 atoms, 576 k-points): 24 s on 16 vCPUs (AMD EPYC).", "Together these used 73 vCPU-minutes."]}}